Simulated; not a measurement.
{"formula": "SrBiCuOSe2", "space_group": "P2_1/m", "property": "Seebeck coefficient against doping and temperature", "of": {"carriers": "holes"}, "method": {"name": "Boltzmann equation at a constant relaxation time, on HSE06's bands with spin–orbit coupling, as our own script fitted them to its levels and r²SCAN's", "program": "The DFT code and BoltzTraP2 26.3.1", "known_error": "In our tests on 16 doped crystals with gaps under 1 eV in r²SCAN, it missed 66 measured coefficients by 20 μV/K in the median, and nine in ten by under 70. Our checks add no k-points between the lines that a note describes, so a value can occasionally be off by several times what they show, above all where many bands cross near an edge, as in a supercell."}, "notes": ["Each mass is that of one parabolic band with as many holes and the same conductivity or Seebeck coefficient.", "While one sign of carrier conducts, the coefficient depends on how the relaxation time changes with energy, and not on its length. The second set of values has scattering in proportion to the density of states, which in doped crystals missed measurements by more, nearly always falling short, and sometimes had the wrong sign.", "The highest power factor is sought among the dopings of 10¹⁷ to 10²¹ per cm³ that give the coefficient the carriers' own sign, and leave the Fermi level within 0.5 eV of the gap.", "Doping only moves the Fermi level in the static crystal's bands, which is crude at 10²¹ per cm³. Phonon drag and polarons are left out, and whether the crystal can be so doped or so heated isn't calculated.", "The remaining notes are on the crystal's structure and ground state.", "r²SCAN puts Cu's and Ag's filled d levels too high, so such a compound's gap is typically 0.6 to 1.1 eV too narrow, and can close.", "With spin–orbit coupling a gap in r²SCAN is usually too narrow, so it needn't be nearer the real one than the gap without."], "caution": "Some of these results are doubtful; see the notes after them.", "structure": {"cell": {"a": 7.664, "b": 4.055, "c": 9.259, "beta": 113.89}, "sites": [["Sr", "2e", 0.1496, 0.25, 0.4122], ["Bi", "2e", 0.6108, 0.25, 0.2031], ["Cu", "2e", 0.8705, 0.25, 0.9679], ["O", "2e", 0.8295, 0.25, 0.4267], ["Se", "2e", 0.131, 0.25, 0.8724], ["Se", "2e", 0.5878, 0.25, 0.71]], "relaxed_in": "r²SCAN", "starting_structure": "a calculated one from the Open Quantum Materials Database"}, "values": {"net_doping_per_cm3": [1e+18, 1e+19, 1e+20, 1e+21], "seebeck_coefficient_microvolt_per_K": {"300 K": [null, null, null, null], "600 K": [724, 526, 327, null], "900 K": [746, 563, 365, 170]}, "seebeck_coefficient_with_scattering_by_density_of_states_microvolt_per_K": {"300 K": [null, null, null, null], "600 K": [708, 510, 311, null], "900 K": [695, 540, 342, null]}, "seebeck_coefficient_by_axis_microvolt_per_K": {"best conducting": {"300 K": [null, null, null, null], "600 K": [null, null, null, null], "900 K": [null, null, null, null]}, "second": {"300 K": [null, null, null, null], "600 K": [null, null, null, null], "900 K": [null, null, null, null]}, "third": {"300 K": [null, null, null, null], "600 K": [null, null, null, null], "900 K": [null, null, null, null]}}, "conductivity_over_relaxation_time_1e18_per_ohm_m_s": {"300 K": [null, null, null, null], "600 K": [null, null, null, null], "900 K": [null, null, null, null]}, "conductivity_over_relaxation_time_by_axis_1e18_per_ohm_m_s": {"best conducting": {"300 K": [null, null, null, null], "600 K": [null, null, null, null], "900 K": [null, null, null, null]}, "second": {"300 K": [null, null, null, null], "600 K": [null, null, null, null], "900 K": [null, null, null, null]}, "third": {"300 K": [null, null, null, null], "600 K": [null, null, null, null], "900 K": [null, null, null, null]}}, "undoped_seebeck_coefficient_microvolt_per_K": {"900 K": null}, "undoped_seebeck_coefficient_with_scattering_by_density_of_states_microvolt_per_K": {"900 K": null}, "undoped_seebeck_coefficient_by_axis_microvolt_per_K": {"best conducting": {"900 K": null}, "second": {"900 K": null}, "third": {"900 K": null}}, "undoped_conductivity_over_relaxation_time_1e18_per_ohm_m_s": {"900 K": null}, "undoped_conductivity_over_relaxation_time_by_axis_1e18_per_ohm_m_s": {"best conducting": {"900 K": 0.0067}, "second": {"900 K": null}, "third": {"900 K": null}}, "undoped_carriers_of_each_sign_per_cm3": {"900 K": 5.7e+16}, "fermi_level_below_the_valence_band_top_eV": {"300 K": [-0.14, -0.08, -0.02, 0.1], "600 K": [-0.32, -0.2, -0.08, 0.08], "900 K": [-0.52, -0.34, -0.16, 0.05]}, "conductivity_mass_in_electron_masses": {"300 K": [null, null, null, null], "600 K": [null, null, null, null], "900 K": [null, null, null, null]}, "seebeck_mass_in_electron_masses": {"300 K": [null, null, null, null], "600 K": [null, null, null, null], "900 K": [2.7, 2.7, 2.6, 2.4]}, "highest_power_factor_over_relaxation_time_1e10_W_per_m_K2_s": {"300 K": null, "600 K": null, "900 K": null}, "doping_at_that_power_factor_per_cm3": {"300 K": null, "600 K": null, "900 K": null}, "seebeck_coefficient_at_that_power_factor_microvolt_per_K": {"300 K": null, "600 K": null, "900 K": null}, "gap_of_these_bands_eV": 1.4}, "ground_state": {"method": "r²SCAN", "program": "dft", "energy_above_hull_meV_per_atom": 3, "magnetic_order": "none"}, "notes_on_the_results": {"notes": ["The bands are r²SCAN's, corrected by a fit to HSE06's own levels at 48 k-points. Near the edges the fit misses a point that is left out of it by about 8 meV, on average.", "The bands have a gap of 1.40 eV, against a gap of 0.84 eV in r²SCAN with spin–orbit coupling.", "Within 0.3 eV of their top, the valence bands have maxima at the zone-boundary point k = (0.5, 0, −0.5) (one valley) and at a point near k = (0.5, 0.07, 0) (2 valleys, 0.15 eV lower). Here k is in the reciprocal axes of the conventional cell. Valleys with a barrier of under 15 meV between them count as one. Where two bands cross, the interpolation can make the crossing look like a valley.", "The sums count the calculated bands' states within 1.2 eV of the band edges, with BoltzTraP2's limit on the Fermi function's argument (fd._FD_XMAX) set to 60. For the second set, our script finds the mean squared velocity at each energy in bins of 0.005 meV, on up to eight randomly shifted k-meshes.", "BoltzTraP2 interpolated the bands from 2,363 k-points that symmetry leaves distinct, and misses further points near the edges by about 4 meV. The crystal's lattice planes lie up to 8.5 Å apart, so each k-point near a band edge was put on a line of 16 across the zone, at right angles to those planes. As a check, the sums were repeated with lines of half as many, and with a Fourier series that is smoother from one line to the next, each time with other random shifts. That changes the given tables of Seebeck coefficients and conductivities by 5% or less, with a coefficient's size taken as at least 86 μV/K and at most 500. Any that it changes by over 5%, or doesn't give, is null, as is an axis's coefficient wherever its conductivity is. So is any mass or power factor that rests on one, or itself changes by over 10%, or whose best doping isn't settled.", "The undoped crystal's own electrons and holes change the coefficient by 10 μV/K or more up to 10¹⁸ per cm³ at 900 K, and the second set's often at heavier doping and lower temperature too. Those values hang on the gap, and on giving electrons and holes the same relaxation time.", "The undoped values hang on the gap, and the coefficient above all on the assumption that electrons and holes have the same relaxation time. At 900 K they hold only for a perfect crystal, since a real one's defects can outnumber so few carriers. At 300 and 600 K so few carriers cross the gap that they aren't given.", "The values without an axis are for grains of all orientations side by side. In so low a symmetry the axes are the conductivity's principal ones, which are found anew at each doping and temperature. It can conduct under 5% as well along the third as it does at best, so the coefficient there is of little use, and a few carriers of the other sign can set it."]}, "run_times": {"this_property": ["r²SCAN+SOC single point with band energies, 8 runs (12 atoms, 36 k-points): from 15 s (bands at 6 k-points) to 35 s (bands at 60 k-points) on 16 vCPUs (AMD EPYC), summing to 3.8 min.", "Gaussian-process model of a hybrid's correction to the bands, 4 runs: 1 to 2 s each on 4 vCPUs (AMD EPYC), summing to 6 s.", "HSE06+SOC single point with band energies, 3 runs (12 atoms, 12 k-points, light settings): from 2.0 min (bands at 12 k-points) to 2.4 min (bands at 18 k-points) on 16 vCPUs (AMD EPYC), summing to 6.4 min.", "r²SCAN+SOC single point with band energies, 23 runs (12 atoms, 36 k-points): from 38 s (bands at 91 k-points) to 2.6 min (bands at 90 k-points) on 16 vCPUs (Intel Xeon), summing to 36 min.", "BoltzTraP2, band interpolation and Boltzmann transport, 3 runs (12 atoms, 8 bands): from 13 s (1,191 irreducible k-points) to 49 s (2,363 irreducible k-points) on 4 vCPUs (AMD EPYC), summing to 83 s.", "BoltzTraP2, band interpolation and search for valleys (12 atoms, 8 bands, 295 irreducible k-points): 4 s on 4 vCPUs (AMD EPYC).", "Together these used 12 vCPU-hours."]}}